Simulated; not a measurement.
{"formula": "Zr3TlIn2", "space_group": "P4/mmm", "property": "relaxed structure and formation energy", "method": {"name": "r²SCAN", "program": "our DFT code", "known_error": "On alloys and other crystals with few anions or none in our tests, it missed measured formation enthalpies by 0.05 eV per atom and volumes by 1.5% on average. Its competing phases and elements may have used any of our builds. Put on one zero, their energies agreed within 0.13 meV per atom in nine of ten, but about one magnetic run in fifty ended in another state."}, "notes": ["A learned potential took the relaxation's first steps, and DFT finished it. No distortion of lower symmetry was looked for, except any that an order of spins or orbitals brings, so the crystal may be unstable against one.", "The values with spin–orbit coupling rest on a further run, with no atom moved. All the others leave it out. In our tests on six compounds, our DFT code and VASP differed by 0.01 eV per atom on average in the coupling's effect on the formation energy.", "The hull is built from a list of measured and predicted phases of these elements, in the same method. Most of those were relaxed by a learned potential and then loosely by DFT, which in a few left the potential's cell as it was.", "In our tests the cohesive energies of 22 transition metals missed by 0.4 eV per atom on average, and a compound carries its elements' errors in proportion.", "Without spin–orbit coupling, which lowers free atoms of Tl, Pb, Bi and Po, the cohesive energy is too high.", "The states at the Fermi level are averaged over about 0.1 eV.", "A label such as Zr1 counts that element's sites, in the structure's order.", "The formation energy is relative to ω-Zr (lower in r²SCAN than its usual form), hcp Tl and tetragonal In.", "Our list of phases has no other structure of this formula, so none was compared."], "structure": {"cell": {"a": 3.166, "c": 13.258}, "sites": [["Zr", "1a", 0, 0, 0], ["Zr", "2g", 0, 0, 0.3304], ["Tl", "1d", 0.5, 0.5, 0.5], ["In", "2h", 0.5, 0.5, 0.1659]], "relaxed_in": "r²SCAN", "before_relaxation": {"source": "a calculated one from the Alexandria database", "space_group": "P4/mmm", "cell": {"a": 3.178, "c": 13.329}, "sites": [["Zr", "1a", 0, 0, 0], ["Zr", "2g", 0, 0, 0.3281], ["Tl", "1d", 0.5, 0.5, 0.5], ["In", "2h", 0.5, 0.5, 0.1651]]}}, "values": {"formation_energy_eV_per_atom": -0.344, "energy_above_hull_meV_per_atom": 1, "cohesive_energy_eV_per_atom": 4.34, "band_gap_eV": 0.0, "states_at_fermi_level_per_eV_per_atom": 0.57, "unenhanced_sommerfeld_coefficient_mJ_per_K2_per_mol_of_atoms": 1.34, "density_g_per_cm3": 8.85, "volume_Å3_per_atom": 22.14, "magnetic_order": "none", "formation_energy_with_spin_orbit_eV_per_atom": -0.364, "band_gap_with_spin_orbit_eV": 0.0, "states_at_fermi_level_with_spin_orbit_per_eV_per_atom": 0.57, "dimensions_of_bonding": 3, "is_polar": false, "nearest_neighbours_Å": {"Zr–In": 3.12, "Tl–Tl": 3.17}, "neighbours": {"Zr1": "8 In at 3.14 Å and 4 Zr at 3.17 Å [cuboctahedron]", "Zr2": "4 In at 3.12 Å, 4 Zr at 3.17 Å and 4 Tl at 3.17 Å [cuboctahedron]", "Tl": "4 Tl at 3.17 Å and 8 Zr at 3.17 Å [cuboctahedron]", "In": "8 Zr (4 at 3.12 and 4 at 3.14 Å) and 4 In at 3.17 Å [cuboctahedron]"}, "lowest_mixture_of_other_formulas": [{"formula": "Zr5TlIn4", "space_group": "P4/mmm", "share_of_atoms": 0.833, "formation_energy_eV_per_atom": -0.38, "structure_is_from": "Alexandria"}, {"formula": "ZrTl", "space_group": "P4/mmm", "share_of_atoms": 0.167, "formation_energy_eV_per_atom": -0.164, "structure_is_by_analogy": true}], "energy_above_that_mixture_meV_per_atom": 1}, "notes_on_the_results": {"notes": ["The relaxed crystal is itself among the listed phases, one from Alexandria.", "Weak moments appear on a coarse mesh of k-points, but not on the finest."]}, "run_times": {"relaxation_and_ground_state": ["The learned potential PET-MAD, first guess at the structure, which DFT may not use (6 atoms): 12 s on 4 vCPUs (Intel Xeon).", "Our DFT code, r²SCAN single point, 12 runs: from 7 s (6 atoms, 64 k-points, spin-polarised) to 30 s (6 atoms, 676 k-points, spin-polarised) on 4 vCPUs (Intel Xeon), summing to 3.2 min.", "Our DFT code, r²SCAN relaxation, 2 runs (6 atoms): 6 s (676 k-points, 4 steps) and 12 s (288 k-points, spin-polarised, 5 steps) on 16 vCPUs (Intel Xeon).", "Our DFT code, r²SCAN single point with band energies (6 atoms, 324 k-points, bands at 175 k-points): 14 s on 4 vCPUs (Intel Xeon).", "Our DFT code, r²SCAN single point with density of states (6 atoms, 243 k-points, 1,944-point k-mesh for the density of states): 16 s on 4 vCPUs (Intel Xeon).", "Our DFT code, r²SCAN+SOC single point with density of states (6 atoms, 243 k-points, 1,944-point k-mesh for the density of states): 21 s on 16 vCPUs (Intel Xeon).", "Together these used 26 vCPU-minutes."]}}